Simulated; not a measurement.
{"formula": "Ag2GeTe3", "space_group": "Cmc2_1", "property": "large polarons", "method": {"name": "r²SCAN+rVV10, by Fröhlich's model and Feynman's solution of it, from the band masses, the Born charges and the vibrations at Γ, with the response to a field in r²SCAN", "program": "dft", "known_error": "In our tests on six simple semiconductors and halides, the electrons' coupling lay within 20% of the value that follows from measurements in five (listed by Devreese, arXiv:cond-mat/0004497) and was half of it in CuCl (whose measured phonon we took from memory), and holes, edges of d or f bands and compounds of Pb, Bi or Po weren't tested."}, "notes": ["Spin–orbit coupling is left out. Where an edge is made of the levels of Te, other than s levels, it can change that carrier's mass severalfold, and the other values change with the mass.", "Masses are in electron masses, at the polar phonons' energy from each band edge, and α is the Fröhlich coupling. The model leaves out short-range forces, which can trap a carrier whatever its α.", "Here k is in the reciprocal vectors of the cell that is given.", "The remaining notes are on the crystal's structure and ground state.", "The ground state's two gaps alone don't show whether spin–orbit coupling has inverted the bands.", "r²SCAN+rVV10 puts Cu's and Ag's filled d levels too high, so such a compound's gap is typically 0.6 to 1.1 eV too narrow, and can close.", "With spin–orbit coupling a gap in r²SCAN+rVV10 is usually too narrow, unless the bands are inverted, so it needn't be nearer the real one than the gap without."], "caution": "Some of these results are doubtful; see the notes after them.", "values": {"electron_frohlich_coupling": 0.068, "electron_polaron_binding_meV": 1.2, "electron_polaron_mass_m_e": 0.068, "hole_frohlich_coupling": 0.154, "hole_polaron_binding_meV": 2.8, "hole_polaron_mass_m_e": 0.35, "mean_longitudinal_polar_phonon_meV": 18}, "structure": {"cell": {"a": 13.237, "b": 7.665, "c": 7.277}, "sites": [["Ag", "8b", 0.1619, 0.1603, 0], ["Ge", "4a", 0, 0.3379, 0.4751], ["Te", "4a", 0, 0.3388, 0.8473], ["Te", "8b", 0.1621, 0.1807, 0.3775]], "relaxed_in": "r²SCAN+rVV10", "starting_structure": "a calculated one from the Alexandria database"}, "ground_state": {"method": "r²SCAN+rVV10", "program": "dft", "energy_above_hull_meV_per_atom": 19, "magnetic_order": "none"}, "notes_on_the_results": {"notes": ["ε∞ is 13.60 and ε₀ is 15.6, and 1/ε∞ − 1/ε₀, as a mean over directions, is 0.00921. The longitudinal polar modes that screen most lie between 8 and 29 meV. One mean stands for them only roughly.", "Electrons, at Γ: the conductivity mass is 0.067, and α uses ⟨√m⟩² = 0.068. Summed over the polar modes, α is 0.07, and with a mean phonon of 18 meV the length √(ħ/2mω) is 55.4 Å. The polaron is bound by 1.2 meV, and its mass is 0.068. Another valley at a point near k = (0, 0.66, 0.28), 0.14 eV further from the gap, is left out.", "Holes, at a point near k = (0, 0.07, 0): the conductivity mass is 0.34, and α uses ⟨√m⟩² = 0.36. Summed over the polar modes, α is 0.15, and with a mean phonon of 18 meV the length √(ħ/2mω) is 23.9 Å. The polaron is bound by 2.8 meV, and its mass is 0.35. With the band's anisotropy, the coupling adds to the polaron's mass, to first order, as α = 0.20 would in a round band. By direction and band, the masses run from about 0.15 to 1.5 or more, so one mass stands for them only roughly. Another valley at a point near k = (1, 0.26, 0), 0.05 eV further from the gap, is left out.", "Each band within 0.12 eV of an edge is calculated out to 0.4 Å⁻¹ from it, and interpolated smoothly between the calculated directions. The conductivity mass is from the carriers' mean squared speed in those bands, by Boltzmann's weights. Their kT is set to two fifths of the phonons' energy, so that a parabolic band's current would be carried at that energy.", "For the coupling and the range of masses, a band is taken as a parabola in each direction, which understates α and the polaron's mass where it flattens further out. Where it doesn't reach the phonons' energy, the parabola is fitted where it comes nearest to that, and is rough. In the coupling, a split-off band counts by its Boltzmann factor at 300 K, or is left out if it's over 0.04 eV away and flat in some direction. A polaron's mass is the conductivity mass times the factor that Feynman's whole solution gives for the ellipsoid that best fits its band.", "The lowest vibration at Γ, at 19 cm⁻¹, is too near zero to tell whether the crystal would distort.", "With so narrow a calculated gap, ε∞ and a light band's mass can be far off, and the polarons' values with them.", "Spin–orbit coupling more than halves the gap in r²SCAN+rVV10, so these values, which leave it out, may be far off.", "The remaining notes are on the crystal's structure and ground state.", "Another structure of this formula, one from our own calculations in space group Cc, lies 6 meV per atom below the crystal."]}, "run_times": {"this_property": ["r²SCAN+rVV10 finite-difference Γ-point phonons with their ground state (12 atoms, 5×5×5 k-mesh): 5.6 min on 16 vCPUs (Intel Xeon).", "r²SCAN DFPT permittivity and Born charges with their ground state (12 atoms, 5×5×5 k-mesh, 539-point k-mesh for the density and further k-points of its own for the field's response): 2.7 min on 16 vCPUs (Intel Xeon).", "r²SCAN+rVV10 single point with band energies, 2 runs (12 atoms, 72 k-points): 20 s (bands at 99 k-points) and 30 s (bands at 56 k-points) on 16 vCPUs (Intel Xeon).", "r²SCAN+rVV10 single point with band energies, 6 runs (12 atoms, 72 k-points): from 22 s to 36 s (both of those: bands at 10 k-points) on 4 vCPUs (Intel Xeon), summing to 2.9 min.", "Together these used 2.6 vCPU-hours."]}}